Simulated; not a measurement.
{"formula": "BaNd2CuO5", "space_group": "P4/mbm", "property": "magnetic ordering temperature, exchange couplings and magnons", "method": {"name": "r²SCAN+U (U = 3 eV on Cu) fit to collinear orders' energies, with a classical Monte Carlo", "program": "Our DFT code and UppASD 6.0.2", "known_error": "Our tests had too few crystals with such spins to give its error."}, "notes": ["These values belong to the calculated collinear order, which may well not be the real one, and another order would have others.", "The couplings are from the energies of collinear orders, with the relaxed crystal held. 14 runs were made, in cells of up to 36 atoms. The k-meshes have 16 to 36 points.", "Without a U, this fit gave KCuF₃ five times its measured temperature, so with spins on Cu its temperatures may be far too high.", "The model leaves out anisotropy, which can hold a collinear order against a small gain.", "The Curie–Weiss temperature is much rougher than an ordering temperature, and can have the wrong sign where couplings compete.", "A coupling's neighbours are the number of such pairs that an atom of its first site has, on average.", "With the same couplings, quantum spins S would have mean-field and Curie–Weiss temperatures (S + 1)/S times as large as these classical ones.", "With a U the couplings and magnons may still be too strong. Classical spins order too low, which can hide that in the temperature.", "The remaining notes are on the crystal's structure and ground state.", "Nd is calculated as trivalent, with its 4f electrons held in the core, so their moment and levels are left out. Its PAW file is pslibrary's, regenerated with an added f projector that was set by agreement with VASP.", "In our tests on ten oxides and oxychlorides of divalent Cu, the gap in r²SCAN with a U missed measured ones by 0.4 eV on average, and was from 1.0 too narrow to 0.4 too wide.", "r²SCAN+U can choose the wrong magnetic order, or give one to a crystal that really has none."], "caution": "Some of these results are doubtful; see the notes after them.", "structure": {"cell": {"a": 6.718, "c": 5.834}, "sites": [["Ba", "2a", 0, 0, 0], ["Nd", "4h", 0.1722, 0.6722, 0.5], ["Cu", "2d", 0, 0.5, 0], ["O", "2b", 0, 0, 0.5], ["O", "8k", 0.3608, 0.8608, 0.2416]], "relaxed_in": "r²SCAN+U (U = 3 eV on Cu)", "starting_structure": "a measured one from the Crystallography Open Database"}, "values": {"curie_temperature_without_4f_moments_K": null, "mean_field_temperature_without_4f_moments_K": null, "curie_weiss_temperature_without_4f_moments_K": 4.1, "model_keeps_the_order": false, "magnon_bandwidth_meV": null, "mean_spins_with_what_they_induce_μB": {"Cu": 1.0}, "chief_couplings": [{"pair": "Cu–Cu", "distance_Å": 4.75, "neighbours": 4, "J_meV": -0.03}, {"pair": "Cu–Cu", "distance_Å": 7.52, "neighbours": 8, "J_meV": 0.15}]}, "ground_state": {"method": "r²SCAN+U", "program": "our DFT code", "energy_above_hull_meV_per_atom": 0, "magnetic_order_without_4f_moments": "ferromagnetic", "kind_of_order_is_decided_in_this_method": false}, "notes_on_the_results": {"notes": ["They are fitted to E = −Σ J e·e over pairs of unit vectors, so a positive J favours parallel spins. There are 5 couplings, out to 8.9 Å, which take in those of longer bonds. Of the couplings, 3 are too small to tell from none, and taken as none. The fit misses the energies by 0.04 meV per spin, where those energies span 1.3 meV per spin. So large a misfit could hide weak couplings that matter, so the results are rough. The 4f spins of Nd are left out, since those electrons are held in the core. So these results are for the other spins alone. In the real crystal the 4f spins couple to those, which can change the order, its temperature and its magnons, most where the other spins' own couplings are weak.", "All of one atom's couplings add up to: Cu +1.06 meV.", "Cooled in UppASD, the model ends in another collinear order, 0.11 meV per spin below this order. That gain is 17.8% of the cooled state's energy. In that state the Cu–Cu pairs at 4.75 Å that are parallel in this order have a mean cosine of −1.00.", "In a classical Monte Carlo (UppASD) the cooled state orders at 4.1 K, against 5.0 K in mean field. Since that state isn't the collinear order that was calculated, neither of its temperatures is given as a value.", "The remaining notes are on the crystal's structure and ground state.", "The magnetic order is undecided, since the lowest states are too close to rank with confidence.", "The gap depends on the order: in r²SCAN+U and on the same k-points, another state, with opposed spins and no net moment, has a gap that is 0.14 eV wider."]}, "run_times": {"this_property": ["Our DFT code, r²SCAN+U single point, 14 runs (spin-polarised): from 18 s (18 atoms, 36 k-points) to 87 s (36 atoms, 18 k-points) on 4 vCPUs (AMD EPYC), summing to 12 min.", "UppASD, classical Heisenberg Monte Carlo temperature scan with the model's ground state (2 spins and 12 couplings per cell, supercells of some thousands of spins): 25 s on 16 vCPUs (AMD EPYC).", "Together these used 54 vCPU-minutes."]}}